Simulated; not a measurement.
{"formula": "Fr2TlZrOF5", "space_group": "I4mm", "property": "spin–orbit splittings at the band edges", "method": {"name": "r²SCAN with spin–orbit coupling", "program": "dft", "known_error": "In our tests on 11 semiconductors with no atom heavier than tellurium, r²SCAN's split-off energies were typically 5% under the measured ones (in Carrier and Wei, arXiv:cond-mat/0403409), while its gaps are usually too narrow, and its spin splittings have had only one test against measurement (Sakano et al., arXiv:1205.3005)."}, "notes": ["The bands, and so the gap, were made self-consistent with spin–orbit coupling, with no atom moved.", "Coordinates of k are in the reciprocal axes of the conventional cell.", "The remaining notes are on the crystal's structure and ground state.", "Nearly all the compounds of Fr from which the hull is built are copies of like elements' compounds, so a missing competing phase is likelier than usual.", "The gap of a halide in r²SCAN is typically 25 to 35% too narrow, by our tests.", "With spin–orbit coupling a gap in r²SCAN is usually too narrow, so it needn't be nearer the real one than the gap without."], "structure": {"cell": {"a": 6.786, "c": 9.494}, "sites": [["Fr", "4b", 0, 0.5, 0], ["Tl", "2a", 0, 0, 0.23], ["Zr", "2a", 0, 0, 0.7671], ["O", "2a", 0, 0, 0.9666], ["F", "2a", 0, 0, 0.5411], ["F", "8c", 0.2141, 0.2141, 0.7444]], "relaxed_in": "r²SCAN", "starting_structure": "a guess, made by putting other elements into another crystal's structure, with its cell estimated from like compounds, by learned potentials and a fit to DFT's volumes"}, "values": {"r²SCAN_gap_without_the_coupling_eV": 4.52, "r²SCAN_gap_with_the_coupling_eV": 4.28, "valence_top_at": "near k = (0.5, 0.02, 0.5)", "conduction_bottom_at": "near k = (0.25, 0.25, 0)", "valence_spin_splitting_meV": 1, "valence_spin_splitting_coefficient_α_eV_Å": "under 0.05", "conduction_spin_splitting_meV": 50}, "ground_state": {"method": "r²SCAN", "program": "dft", "energy_above_hull_meV_per_atom": 16, "magnetic_order": "none"}, "notes_on_the_results": {"notes": ["Without the coupling, neither edge is a threefold level that lies clear of the other bands, so no split-off energy is given.", "Spins at the valence edge: the band's two branches lie 1.4 meV apart. The edge lies 0.019 Å⁻¹ from the zone-boundary point k = (0.5, 0, 0.5), where time reversal makes them meet, and under 1 meV higher than the band there. Near that point they have no splitting that is linear in k, or one with a coefficient under 0.05 eV Å. The fit gives about 0.035, which is too small to be resolved here.", "Spins at the conduction edge: the band's two branches lie 50 meV apart. The edge is a valley away from the k-points at which time reversal makes them meet, so it has no linear coefficient. Of such points the band comes nearest to the edge at the zone-boundary point k = (0.5, 0, 0.5), 161 meV higher, near which its branches part by 2αk, with α of 0.28 eV Å roughly along [1 0 −3], 0.06 along [0 1 0], and next to nothing at right angles to both."]}, "run_times": {"this_property": ["r²SCAN+SOC single point with band energies (10 atoms, 75 k-points, with a search for the band edges over many further k-points): 1.8 min on 16 vCPUs (Intel Xeon)."]}}